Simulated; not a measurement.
{"formula": "Co2Te5", "space_group": "C2/c", "property": "plasma frequency and Fermi velocity", "method": {"name": "r²SCAN", "program": "The DFT code and BoltzTraP2 26.3.1", "known_error": "In our tests on 28 metals, its plasma frequencies missed the measured ones by 13% in the median and were mostly too high, most of all in the magnets Fe and FeSn, at 1.7 and 2.6 times the measured."}, "notes": ["BoltzTraP2 interpolated the bands from 4015 irreducible k-points. The sums over the Fermi surface are at 300 K, without spin–orbit coupling. The plasma frequency is Drude's, unscreened. All electrons are taken to have one mean free path λ, which isn't calculated. Correlations that make electrons heavier are left out.", "These are the figures of the magnetic order that is given, and can change much with that order.", "The remaining notes are on the crystal's structure and ground state.", "r²SCAN can give a metal moments that are too large, or that the real one lacks, and can choose the wrong order."], "values": {"plasma_frequency_eV": 2.26, "rms_fermi_velocity_1e5_m_per_s": 3.53, "resistivity_times_mean_free_path_1e-16_ohm_m2": 37.0, "lowest_plasma_frequency_eV": 2.05, "highest_plasma_frequency_eV": 2.46, "resistivity_times_mean_free_path_along_best_axis_1e-16_ohm_m2": 33.5, "resistivity_times_mean_free_path_along_worst_axis_1e-16_ohm_m2": 42.4, "spin_polarisation_of_current_percent": 74}, "structure": {"cell": {"a": 16.125, "b": 6.357, "c": 6.425, "beta": 97.85}, "sites": [["Co", "8f", 0.152, 0.2512, 0.2898], ["Te", "4e", 0, 0.421, 0.25], ["Te", "8f", 0.1052, 0.1033, 0.9194], ["Te", "8f", 0.1956, 0.3807, 0.6659]], "relaxed_in": "r²SCAN", "starting_structure": "a calculated one from the Alexandria database"}, "ground_state": {"method": "r²SCAN", "program": "dft", "energy_above_hull_meV_per_atom": 53, "magnetic_order": "ferromagnetic"}, "notes_on_the_results": {"notes": ["The plasma frequency is 2.46 eV at 14° from c, 2.24 at 14° from the normal to the bc plane and 2.05 along b, with a root mean square of 2.26.", "The resistivity times λ is 33.5 × 10⁻¹⁶ Ω m² at 20° from c, 36.3 at 20° from the normal to the bc plane and 42.4 along b, with a harmonic mean of 37.0.", "The mean plasma frequency is 2.11 eV for the majority spin and 0.81 eV for the minority spin, which add in squares. In these sums the two spins have 0.33 and 0.04 states per eV and atom, with root-mean-square velocities of 3.49 and 3.83 × 10⁵ m/s. With one relaxation time, the current's spin polarisation is 74%, in favour of the majority spin."]}, "run_times": {"this_property": ["r²SCAN single point with band energies, 18 runs (14 atoms, 288 k-points, spin-polarised): from 52 s (bands at 69 k-points) to 3.1 min (bands at 502 k-points) on 16 vCPUs, summing to 30 min.", "BoltzTraP2, band interpolation and Boltzmann transport, 4 runs (14 atoms): from 3 s (10 bands, 69 irreducible k-points) to 8 s (12 bands, 1,414 irreducible k-points) on 4 vCPUs (Intel Xeon), summing to 18 s.", "BoltzTraP2, band interpolation and Boltzmann transport (14 atoms, 12 bands, 4,015 irreducible k-points): 50 s on 32 vCPUs (AMD EPYC).", "Together these used 8.3 vCPU-hours."]}}